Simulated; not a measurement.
{"material": "amorphous SiO₂/largely crystalline HfO₂ with an oxide layer of 75% Zr and 25% Hg", "family": "dipole layers between amorphous silica and largely crystalline hafnia", "design": {"dopant": "Zr", "codopant": "Hg", "share": 25}, "added_cations_1e14_per_cm2": {"Hg": 1.81, "Zr": 5.44}, "method": "Learned potentials made this structure. NEP89 quenched the two films, and PET-MAD relaxed them, and then, with every mass set to 25 u, melted the middle of the stack at 5000 K, held it at 3200 K for 4.5 ps, cooled it to 1400 K in 9 ps and then to 100 K, and relaxed it. r²SCAN at 500 eV (PAW, Γ point, dipole correction) then relaxed it for up to 12 steps, towards 0.12 eV/Å. Atoms tagged 0 stayed where the potentials put them, and those tagged 2 moved as one body. The undoped stacks' and crystalline oxides' values were calculated beforehand in the DFT code, with the same PAW files. A threshold shift is the vacuum step of a blank, which is the same stack with a layer of HfO₂, less this stack's.", "check_against_measurements": "This method missed its check: for six elements, differences between mean shifts were 0.32 V off, where 0.25 was allowed and predicting no change gives 0.44. That supports a large change's direction, and not its size. The other quantities are unchecked. No measured shift was compared for Hg. No measured shift was compared for Zr.", "limits": "There is no silicon channel, gate metal or fixed charge, and the layer was put at the interface by hand. The potentials have no explicit long-range electrostatics. PET-MAD's energies favour large dipoles more than r²SCAN's do, so it probably exaggerates differences between layers. The slab's free faces can set its gap. The melt's height is fixed by an assumed volume for each oxide, which the added thickness mostly repeats.", "note": "This is one small glass. Its step scatters from glass to glass by 0.6 to 1.2 V, depending on the layer, so only the mean of many is a prediction. A state's shares are as the DFT code divides it among the atoms, and another division would give other shares.", "zero_of_the_shifts": "The blank only adds HfO₂ to HfO₂, which should shift nothing, yet its vacuum step lies 0.26 ± 0.05 V from that of the stack with no layer, for an unknown cause. So the zero of these shifts is unsure by about that much, and those from the blank were mostly more negative than the measured ones.", "threshold_shift_of_all_cells_V": {"mean": -0.465, "standard_error": 0.078, "cells": 104, "mean_from_the_stack_with_no_layer": -0.166}, "r2SCAN": {"vacuum_step_hafnia_less_silica_eV": -1.593, "slab_gap_eV": 3.342, "highest_filled_state_shares": {"O": 0.95, "Si": 0.01, "Hf": 0.01, "Zr": 0.01, "Hg": 0.01}, "lowest_empty_state_shares": {"O": 0.45, "Si": 0.03, "Hf": 0.03, "Zr": 0.04, "Hg": 0.45}, "threshold_shift_V": 0.617, "largest_force_left_eV_per_angstrom": 0.098, "dopants": {"Hg": {"effective_coordination_number": 2.05, "oxygen_bond_angstrom": 2.025, "share_of_its_oxygens_on_Si": 0.75, "share_of_its_oxygens_on_Hf": 0.25}, "Zr": {"effective_coordination_number": 5.31, "oxygen_bond_angstrom": 2.081, "share_of_its_oxygens_on_Si": 0.29, "share_of_its_oxygens_on_Hf": 0.71}}, "Si_O_Si_bridges": 42, "oxygens_on_one_Si": 12, "O_O_bonds": 0}, "structure_from_the_learned_potentials": {"cell_angstrom": [10.5, 10.5, 29.0], "elements": "O O O O O O Si O Si Si Si O O O O O Si Si Si O O O O O O Si Si Si O O O Si O O O O Si O O O O Si O O O O Si Si O O Si Si O O Si O O O O O Si Si Si Si O O O Si O O O Si O O Hf O O Hf O Hf O O O Hf O Hf O O O O Hf O Hf Hf Hf Hf O O O O O O Hf O O O Hf O Hf O O O O Hf O O Hf Hf O O O Hf O O Hf O Hf O O O Hf Hf O O O Hf Hf O O O O Hf O O O O Zr Hg O Zr O O O Zr O O O Hg O Zr O O Zr O Zr O", "tags": "1011100110110100010100100110001000010111100100001000111100111110010101012111221222212211122121112112112221111211222212122112211221112212211122211111111111111111111111", "positions_angstrom": [[7.772, 2.309, 9.955], [5.072, 6.774, 6.302], [8.243, 6.783, 10.169], [3.541, 7.153, 10.033], [2.14, 8.754, 11.396], [7.881, 7.636, 5.964], [1.552, 8.604, 6.307], [5.802, 5.967, 9.688], [4.214, 5.771, 9.544], [4.148, 9.952, 6.14], [7.237, 9.805, 10.736], [1.038, 6.73, 9.672], [2.979, 3.093, 6.209], [3.06, 3.111, 12.408], [3.766, 5.393, 8.031], [9.77, 1.144, 8.396], [4.413, 2.364, 6.44], [3.996, 1.454, 15.3], [8.202, 1.289, 8.8], [3.687, 4.638, 10.531], [1.189, 4.68, 7.791], [5.832, 3.13, 6.132], [3.86, 3.177, 18.426], [2.469, 7.542, 7.172], [9.342, 5.638, 5.243], [2.104, 7.22, 10.792], [2.262, 1.865, 13.031], [9.357, 4.074, 5.69], [6.7, 7.83, 8.156], [0.802, 9.751, 7.17], [2.0, 6.334, 12.165], [0.252, 5.694, 8.652], [4.373, 0.968, 5.592], [9.897, 6.681, 7.651], [2.63, 5.498, 5.708], [6.336, 8.473, 10.603], [3.447, 0.871, 8.594], [5.337, 2.824, 11.033], [0.758, 10.03, 9.832], [6.188, 9.586, 14.11], [7.553, 4.505, 11.279], [7.42, 2.819, 6.412], [1.883, 1.278, 8.41], [5.215, 4.707, 12.855], [0.444, 3.66, 5.602], [4.423, 2.023, 8.029], [1.805, 4.212, 6.334], [0.62, 0.262, 8.41], [2.803, 1.985, 16.25], [3.784, 10.035, 7.732], [9.432, 7.019, 6.111], [6.34, 7.835, 6.578], [3.363, 1.014, 13.881], [9.858, 4.851, 9.748], [6.782, 7.243, 9.647], [1.609, 0.832, 11.982], [8.34, 2.939, 5.004], [7.462, 1.465, 7.346], [4.702, 0.171, 15.999], [3.398, 0.339, 10.146], [4.343, 3.854, 11.779], [8.813, 5.416, 10.867], [5.145, 9.239, 15.288], [3.541, 6.37, 6.757], [8.438, 3.956, 7.088], [7.763, 10.292, 9.288], [2.795, 9.296, 5.434], [6.768, 2.164, 11.244], [5.598, 9.187, 6.014], [8.355, 9.696, 11.877], [0.24, 7.899, 5.568], [2.012, 10.267, 10.84], [7.794, 3.094, 21.978], [1.018, 3.069, 18.162], [2.288, 6.576, 19.833], [8.963, 4.861, 20.285], [7.794, 10.095, 21.978], [3.955, 1.34, 22.475], [6.101, 10.107, 18.41], [1.29, 6.589, 23.57], [7.838, 1.342, 23.935], [10.322, 6.591, 22.176], [10.321, 3.091, 22.178], [7.573, 3.044, 19.831], [2.585, 4.84, 23.946], [1.29, 3.089, 23.57], [1.147, 8.279, 20.107], [6.398, 8.351, 20.189], [6.37, 1.359, 20.203], [7.837, 4.842, 23.933], [6.545, 3.089, 23.565], [3.677, 8.306, 20.323], [9.208, 4.84, 22.462], [2.4, 3.148, 19.852], [4.977, 4.936, 18.453], [7.468, 10.117, 19.906], [0.144, 1.34, 23.991], [3.671, 4.878, 20.326], [6.359, 2.671, 18.092], [5.398, 1.339, 23.996], [1.116, 2.48, 14.002], [8.005, 3.86, 14.847], [1.291, 10.089, 23.571], [0.143, 4.841, 23.992], [2.544, 6.593, 21.989], [7.43, 1.067, 15.678], [8.86, 10.331, 16.203], [8.958, 3.11, 18.331], [2.222, 10.011, 19.878], [10.32, 10.089, 22.179], [5.855, 8.325, 16.467], [1.227, 1.366, 20.084], [5.068, 10.09, 22.183], [6.544, 6.589, 23.564], [2.585, 1.343, 23.947], [5.397, 8.339, 23.996], [4.965, 8.395, 18.692], [9.208, 1.34, 22.463], [7.31, 6.439, 14.54], [2.543, 3.094, 21.987], [7.795, 6.594, 21.978], [7.564, 6.531, 19.878], [8.775, 10.332, 18.362], [2.585, 8.342, 23.944], [3.957, 8.339, 22.473], [8.927, 8.247, 20.148], [10.228, 4.82, 18.492], [5.397, 4.84, 23.996], [7.837, 8.341, 23.932], [0.769, 6.628, 18.259], [10.154, 8.289, 18.528], [6.784, 2.984, 16.106], [0.143, 8.338, 23.992], [5.068, 3.09, 22.183], [6.206, 6.76, 18.364], [6.545, 10.088, 23.565], [9.208, 8.34, 22.462], [0.756, 9.991, 18.347], [8.667, 6.209, 18.122], [6.398, 4.751, 19.892], [5.069, 6.589, 22.181], [3.955, 4.839, 22.474], [2.543, 10.096, 21.988], [3.699, 6.574, 18.331], [7.414, 2.314, 12.734], [9.278, 5.682, 12.464], [10.238, 1.36, 18.733], [3.003, 7.345, 13.563], [5.111, 2.619, 15.169], [7.201, 4.821, 13.284], [8.91, 8.319, 16.708], [10.23, 1.272, 16.575], [6.346, 0.544, 11.356], [4.895, 1.254, 18.716], [6.138, 4.926, 16.709], [8.926, 1.384, 20.351], [3.778, 8.481, 14.944], [10.289, 5.264, 14.224], [0.29, 4.626, 16.13], [7.286, 6.815, 16.453], [3.687, 1.366, 20.337], [9.258, 10.195, 14.325], [7.629, 0.283, 13.409], [1.152, 4.815, 19.972], [0.987, 2.696, 15.984], [3.603, 10.048, 18.437]]}, "structure_after_r2SCAN": {"cell_angstrom": [10.5, 10.5, 29.0], "elements": "O O O O O O Si O Si Si Si O O O O O Si Si Si O O O O O O Si Si Si O O O Si O O O O Si O O O O Si O O O O Si Si O O Si Si O O Si O O O O O Si Si Si Si O O O Si O O O Si O O Hf O O Hf O Hf O O O Hf O Hf O O O O Hf O Hf Hf Hf Hf O O O O O O Hf O O O Hf O Hf O O O O Hf O O Hf Hf O O O Hf O O Hf O Hf O O O Hf Hf O O O Hf Hf O O O O Hf O O O O Zr Hg O Zr O O O Zr O O O Hg O Zr O O Zr O Zr O", "tags": "1011100110110100010100100110001000010111100100001000111100111110010101012111221222212211122121112112112221111211222212122112211221112212211122211111111111111111111111", "positions_angstrom": [[7.766, 2.278, 9.972], [5.072, 6.774, 6.302], [8.253, 6.759, 10.194], [3.578, 7.134, 10.021], [2.169, 8.726, 11.375], [7.881, 7.636, 5.964], [1.552, 8.604, 6.307], [5.835, 5.926, 9.657], [4.243, 5.748, 9.538], [4.148, 9.952, 6.14], [7.235, 9.772, 10.713], [1.061, 6.719, 9.661], [2.979, 3.093, 6.209], [3.091, 3.085, 12.419], [3.766, 5.393, 8.031], [9.77, 1.144, 8.396], [4.413, 2.364, 6.44], [4.145, 1.367, 15.286], [8.202, 1.289, 8.8], [3.728, 4.62, 10.538], [1.189, 4.68, 7.791], [5.832, 3.13, 6.132], [4.035, 3.001, 18.44], [2.469, 7.542, 7.172], [9.342, 5.638, 5.243], [2.138, 7.198, 10.774], [2.361, 1.8, 13.045], [9.357, 4.074, 5.69], [6.7, 7.83, 8.156], [0.802, 9.751, 7.17], [2.052, 6.31, 12.143], [0.252, 5.694, 8.652], [4.373, 0.968, 5.592], [9.897, 6.681, 7.651], [2.63, 5.498, 5.708], [6.339, 8.439, 10.59], [3.447, 0.871, 8.594], [5.344, 2.774, 11.037], [0.77, 10.036, 9.837], [6.256, 9.472, 14.098], [7.576, 4.472, 11.29], [7.42, 2.819, 6.412], [1.883, 1.278, 8.41], [5.259, 4.644, 12.872], [0.444, 3.66, 5.602], [4.423, 2.023, 8.029], [1.805, 4.212, 6.334], [0.62, 0.262, 8.41], [2.958, 1.915, 16.225], [3.784, 10.035, 7.732], [9.432, 7.019, 6.111], [6.34, 7.835, 6.578], [3.514, 0.964, 13.851], [9.868, 4.842, 9.747], [6.799, 7.212, 9.639], [1.674, 0.78, 12.008], [8.34, 2.939, 5.004], [7.462, 1.465, 7.346], [4.812, 0.065, 16.007], [3.412, 0.329, 10.137], [4.374, 3.823, 11.785], [8.837, 5.391, 10.888], [5.243, 9.12, 15.304], [3.541, 6.37, 6.757], [8.438, 3.956, 7.088], [7.762, 10.284, 9.275], [2.795, 9.296, 5.434], [6.76, 2.092, 11.252], [5.598, 9.187, 6.014], [8.372, 9.658, 11.84], [0.24, 7.899, 5.568], [2.039, 10.239, 10.835], [7.966, 2.914, 21.986], [1.18, 2.914, 18.173], [2.452, 6.403, 19.844], [9.136, 4.688, 20.296], [7.966, 9.915, 21.987], [4.128, 1.16, 22.484], [6.288, 9.929, 18.419], [1.462, 6.409, 23.579], [8.01, 1.162, 23.944], [10.494, 6.411, 22.185], [10.493, 2.911, 22.187], [7.742, 2.86, 19.838], [2.757, 4.66, 23.955], [1.463, 2.909, 23.579], [1.312, 8.113, 20.115], [6.568, 8.179, 20.208], [6.541, 1.176, 20.223], [8.009, 4.661, 23.942], [6.717, 2.908, 23.573], [3.842, 8.13, 20.334], [9.38, 4.66, 22.471], [2.572, 2.973, 19.857], [5.14, 4.767, 18.469], [7.649, 9.937, 19.912], [0.316, 1.16, 23.999], [3.847, 4.707, 20.332], [6.538, 2.485, 18.109], [5.57, 1.159, 24.005], [1.213, 2.37, 14.037], [8.15, 3.698, 14.828], [1.463, 9.908, 23.579], [0.316, 4.661, 24.001], [2.716, 6.413, 21.998], [7.57, 0.908, 15.718], [9.014, 10.177, 16.193], [9.122, 2.938, 18.332], [2.396, 9.845, 19.884], [10.492, 9.909, 22.188], [5.968, 8.189, 16.46], [1.394, 1.196, 20.087], [5.241, 9.909, 22.192], [6.716, 6.408, 23.572], [2.757, 1.163, 23.956], [5.569, 8.158, 24.004], [5.132, 8.228, 18.714], [9.38, 1.16, 22.472], [7.438, 6.273, 14.574], [2.715, 2.914, 21.996], [7.967, 6.413, 21.986], [7.728, 6.358, 19.887], [8.961, 10.147, 18.364], [2.758, 8.162, 23.953], [4.129, 8.159, 22.482], [9.1, 8.077, 20.154], [10.387, 4.655, 18.526], [5.57, 4.659, 24.004], [8.009, 8.161, 23.941], [0.936, 6.454, 18.284], [10.332, 8.129, 18.54], [6.968, 2.841, 16.132], [0.315, 8.158, 24.001], [5.241, 2.909, 22.192], [6.368, 6.604, 18.374], [6.717, 9.908, 23.574], [9.38, 8.159, 22.471], [0.944, 9.82, 18.352], [8.826, 6.043, 18.135], [6.578, 4.576, 19.886], [5.241, 6.408, 22.19], [4.128, 4.659, 22.483], [2.715, 9.916, 21.997], [3.865, 6.403, 18.345], [7.426, 2.242, 12.733], [9.341, 5.598, 12.476], [10.412, 1.183, 18.73], [3.074, 7.31, 13.535], [5.306, 2.488, 15.177], [7.256, 4.678, 13.292], [9.055, 8.155, 16.706], [10.398, 1.098, 16.563], [6.331, 0.486, 11.348], [5.081, 1.076, 18.729], [6.31, 4.759, 16.743], [9.104, 1.206, 20.351], [3.864, 8.381, 14.96], [10.31, 5.126, 14.24], [0.356, 4.488, 16.131], [7.432, 6.683, 16.478], [3.859, 1.186, 20.343], [9.312, 10.016, 14.3], [7.695, 0.184, 13.421], [1.326, 4.639, 19.998], [1.118, 2.584, 16.004], [3.783, 9.874, 18.45]]}, "run_times": ["melt and quench of 2 cells with the learned potential PET-MAD, 64 runs (166 atoms): 2,075 to 6,027 s each on 4 vCPUs (AMD EPYC, Intel Xeon).", "r²SCAN relaxation, 120 runs (166 atoms): 161 to 1,134 s each on 16 vCPUs (AMD EPYC, Intel Xeon).", "HSE06 single point, 3 runs (166 atoms): 475 to 554 s each on 16 vCPUs (AMD EPYC)."]}